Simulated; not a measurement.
{"formula": "FeCoRhIr", "space_group": "Pmmm", "property": "magnetocrystalline anisotropy and orbital moments", "method": {"name": "r²SCAN with spin–orbit coupling, in the projected form, by second variation, summed by tetrahedra, without the spins' canting", "program": "dft", "known_error": "On 20 ferromagnetic metals in our tests, given their measured structures and orders, it had the measured easy direction for 16 and the anisotropy constant within a factor of two for 10, but another order can reverse its sign. r²SCAN has no unique form for spins that can tilt. On 60 random magnets with small cells, in the DFT code but with smearing, older PAW data and coarser k-meshes, the spin–orbit part in its multicollinear form, which we trust less, differed from the projected form's by a median of 21%, and had the other sign for 6."}, "notes": ["With so heavy an element, second variation can be a third off a self-consistent result.", "The anisotropy is for 0 K, and includes the dipolar energy. We haven't tested the orbital moments against measurements.", "The remaining notes are on the crystal's structure and ground state.", "r²SCAN puts the magnetic metals Cr, Fe and Co too low in energy beside many of their compounds, so one that has been made can seem unstable, most of all where that element is among its competing phases.", "r²SCAN can give a metal moments that are too large, or that the real one lacks, and can choose the wrong order."], "caution": "The crystal's structure or ground state is in some doubt; see the notes after the results.", "structure": {"cell": {"a": 3.422, "b": 3.898, "c": 3.901}, "sites": [["Fe", "1a", 0, 0, 0], ["Co", "1g", 0, 0.5, 0.5], ["Rh", "1d", 0.5, 0, 0.5], ["Ir", "1f", 0.5, 0.5, 0]], "relaxed_in": "r²SCAN", "starting_structure": "a calculated one from the Alexandria database"}, "values": {"anisotropy_constant_MJ_per_m3": 2.68, "anisotropy_energy_meV_per_magnetic_atom": 0.43, "easy_axis": "a", "hard_axis": "[023]", "direction_is_clear_of_the_k_point_error": true, "orbital_moments_μB": {"spins along a": {"Fe": 0.062, "Co": 0.067}, "spins along [0 3 −2]": {"Fe": 0.074, "Co": 0.08}}}, "ground_state": {"method": "r²SCAN", "program": "dft", "energy_above_hull_meV_per_atom": 67, "magnetic_order": "antiferromagnetic"}, "notes_on_the_results": {"notes": ["In the calculated order, spins are opposed in half of the Co–Fe pairs at 2.76 Å and in none of the Co–Co pairs at 3.42 Å. The real crystal's pattern can be another.", "Spin–orbit coupling is added to the collinear state by second variation. In r²SCAN the spin moments within atomic spheres are Fe ±3.28, Co ±2.15 μB. The magnetic atoms are taken to be those of Fe and Co.", "The easiest direction is a. Spins along [0 3 −2] cost 0.43 meV per magnetic atom more, and along [023], the hardest, 0.91. The barrier between the first two is K = 2.68 MJ/m³, to within about 0.16 from the k-points and how they are summed. The order has less symmetry than the crystal, and these directions are for one of its domains.", "In meV per magnetic atom, the energy along [0 3 −2] less that along a is made of +0.302 from spin–orbit coupling in second variation with smearing, +0.051 from removing the smearing and +0.082 from the dipolar fields between the atoms (without a sample's shape). Half the change in each element's spin–orbit energy is Fe −0.159, Co −0.118, Rh −0.147, Ir +0.680. That splits what two elements cause together equally between them, and would add up to the first part if second order were exact.", "Orbital moments are means over a site's atoms, projected on orthogonalised (Löwdin) atomic orbitals, in second variation, and positive where parallel to the atom's spin.", "The dipolar part is summed over the spin density of the run without spin–orbit coupling. It leaves out each atom's field on itself, taking an atom to be all the points that lie nearest to it. With touching spheres as the atoms, it would be +0.081 meV per magnetic atom, in place of +0.082.", "In its projected form, r²SCAN sees the spin density only along the direction that is being tested, so a tilt of the spins away from that direction has no exchange field. Symmetry lets the spins cant when they lie along some of these directions. The projected form leaves out the energy of that canting, which can exceed the whole anisotropy, and reverse its sign.", "The finest k-mesh has 12,096 points. The directions' energies are summed on it by tetrahedra, which have no smearing but converge more slowly with the k-mesh. The density, the spin and orbital moments and the elements' shares have a Gaussian smearing of 0.1 eV. The PAW data and the cutoff, of 627 eV, are the defaults of the DFT code.", "The remaining notes are on the crystal's structure and ground state.", "In its magnetic order, a distortion strains the crystal by up to 0.5%, which is averaged out in the structure that is given."]}, "run_times": {"this_property": ["r²SCAN single point (8 atoms, 448 k-points, spin-polarised): 48 s on 8 vCPUs (Intel Xeon).", "NumPy and SciPy, dipolar sum over the spin density: 3 s on 8 vCPUs (Intel Xeon).", "r²SCAN single point with force-theorem magnetic anisotropy, continued from the converged state, 2 runs (8 atoms, 448 k-points, spin-polarised): 5.8 min (3,584-point k-mesh for the non-self-consistent bands) and 15 min (12,096-point k-mesh for the non-self-consistent bands) on 8 vCPUs (Intel Xeon).", "Together these used 2.9 vCPU-hours."]}}